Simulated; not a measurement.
{"formula": "TaMnB", "space_group": "Pmma", "property": "magnetic ground state among collinear orders", "method": {"name": "r²SCAN", "program": "dft", "known_error": "On metals of V to Ni other than oxides and halides in our tests, it told rightly whether a magnet has a net moment or is an antiferromagnet in 82 of 96, made strong magnets' net moments 14% too large on average, and gave moments to 13 of 22 that have no magnetic order. Its competing phases and elements may have used any of our builds. Put on one zero, their energies agreed within 0.13 meV per atom in nine of ten, but about one magnetic run in fifty ended in another state."}, "notes": ["The moments are spins alone, and a site's is that within a sphere whose radius is about 0.4 of its atom's shortest bond.", "A label such as Ta1 counts that element's sites, in the structure's order.", "The values with spin–orbit coupling rest on a further run, with no atom moved and the spins started along c. All the others leave it out.", "Moments that are too large can reverse the polarisation's sign, as they do in iron.", "In our tests r²SCAN made most magnetic metals' net moments too large, a few by over half. A weak moment can be several times too large, and even a large one may not be real."], "caution": "Some of these results are doubtful; see the notes after them.", "values": {"magnetic_order": "ferromagnetic", "kind_of_order_is_decided_in_this_method": false, "net_moment_μB_per_formula_unit": 0.29, "magnetisation_T": 0.1, "site_moments_μB": {"Ta1": -0.06, "Ta2": -0.06, "Mn1": 0.03, "Mn2": 0.57, "B1": -0.04}, "spin_polarisation_at_fermi_level_percent": -51, "with_spin_orbit": {"sizes_of_spin_moments_μB": {"Mn": {"from": 0.03, "to": 0.56}}, "net_spin_moment_μB_per_formula_unit": 0.28}, "without_it_on_the_same_k_points": {"sizes_of_spin_moments_μB": {"Mn": {"from": 0.03, "to": 0.56}}, "net_spin_moment_μB_per_formula_unit": 0.28}, "list_of_orders": [{"order": "parallel spins", "energy_meV_per_magnetic_atom": 0}, {"order": "spins opposed in none of the Mn2–Mn2 pairs at 3.08 Å and all at 5.82 Å", "energy_meV_per_magnetic_atom": 2.1}, {"order": "spins opposed in all of the Mn2–Mn2 pairs at 3.08 Å and all at 5.82 Å", "energy_meV_per_magnetic_atom": 7.8}, {"order": "spins opposed in all of the Mn2–Mn2 pairs at 3.08 Å and none at 5.82 Å", "energy_meV_per_magnetic_atom": 12.8}]}, "structure": {"cell": {"a": 10.504, "b": 3.084, "c": 6.098}, "sites": [["Ta", "2e", 0.25, 0, 0.1447], ["Ta", "4i", 0.0475, 0, 0.7579], ["Mn", "2f", 0.25, 0.5, 0.7949], ["Mn", "4j", 0.1263, 0.5, 0.425], ["B", "2e", 0.25, 0, 0.5487], ["B", "4j", 0.0862, 0.5, 0.0501]], "relaxed_in": "r²SCAN", "starting_structure": "a calculated one from the Alexandria database"}, "ground_state": {"method": "r²SCAN", "program": "dft", "energy_above_hull_meV_per_atom": 37}, "notes_on_the_results": {"notes": ["By their coarse meshes of k-points, the list's energies can be several meV off.", "The polarisation is averaged over about 0.1 eV, and is negative since it favours the minority spin.", "Another structure of this formula, one built by analogy with a form of TaFeB, in space group P-62m, lies 18 meV per atom below the crystal.", "The magnetic order is undecided, since the lowest states are too close to rank with confidence. The values are for one of them.", "This is the lowest state found from 32 collinear starts. The list's distances and energies, per magnetic atom, are from rougher runs with fewer k-points, on the structure relaxed from parallel spins. With the two compared states relaxed and with the full k-points, the best other state lies 2.0 meV per magnetic atom higher. The list leaves out the state without moments, which lies at +18.3. The atoms that count as magnetic here are 2/3 of the Mn."]}}